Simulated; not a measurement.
{"film": "amorphous InGaZnO₄", "defect": "two H in an oxygen vacancy", "series": "Pairs of H in oxygen vacancies in amorphous InGaZnO₄, from site to site", "method": "Plane-wave PAW DFT in our DFT code, at the one k-point (¼, ¼, ¼) and at the film's own fixed lattice. r²SCAN found the structures, with the middle of a smooth cutoff at 330 eV in the searches and then at 540 eV. HSE06, DD-PBE0 and HISS are single points at those structures, at 510 eV. DD-PBE0 has 1/ε∞ = 0.276 of exact exchange, by the film's calculated ε∞, and HISS is a double range-separated hybrid. An even number of electrons was relaxed without spin, and then tested for a lower magnetic state in r²SCAN, but in the hybrids only at saddles with a narrow gap. \"HSE06, relaxed\" is no single point, but has each structure converged again in HSE06. At each charge DFT relaxed starting structures about the site, and for a full shell that stayed there a learned potential proposed more. The lowest form at the site was taken, which needn't be the lowest in the cell. Where hops were searched, it then settled, step by step, into any lower minimum that it reaches with its electrons kept, either over less than 0.2 eV or, if that minimum is no hop away, by a way no higher than its lowest hop. Values are for the settled form unless they say otherwise. At charge 0 only forms with both H on metals were searched, and others may lie lower. At +2, which was searched less widely, the pair is H₂, or one H on metal with a hydroxyl near it. A formation energy has the Fermi level at the conduction edge, counts O from ½O₂ and H from ½H₂ at rest, and has Kumagai and Oba's correction for a charge's images. A level (q/q′) is the Fermi level at which those charges tie. Levels are counted from the same method's conduction edge in the perfect cell, with its atoms at rest, so a negative one is in the gap and a positive one in the band. That edge is at Γ, from a 2×2×2 mesh. Electrons that spread over more than a quarter of the atoms are the band's, and give no value. Atoms' shares and charges, lengths and harmonic wavenumbers are r²SCAN's. A free energy adds the ideal gas and three modes for each atom that comes or goes, and no other change in the film's vibrations or edges. To see whether the glass itself had relaxed, each full shell's form was undone, with any missing O put back in the best of up to 25 holes. A form one hop away wasn't, and may include such a gain. It's the end of one of the lowest few hops, and others may end lower. In, Ga and Zn count as bonded to O within 2.65, 2.35 and 2.5 Å, and to H within 2.45, 2.2 and 2.25. A bond to O is broken or made if it passes that by 0.15 Å on both sides. Coordinates are in Å from the O, the vacant site, the H or the middle of two H.", "film's_making": "The film is modelled by 8 cubic, periodic and stoichiometric cells of 168 atoms, with no surface and no hydrogen of their own. A learned potential cooled each from a melt, at 10 K/ps from 1,900 to 700 K, at no pressure. r²SCAN relaxed the cells to zero pressure, though a cube keeps a shear stress of about 1 GPa, and aged them: it put a vacancy (neutral, and +2) or a proton at each O, or a hydride beside each metal atom, relaxed, undid that and relaxed again, and kept any form that was over 0.04 eV lower with no O–O or metal–metal bond. A wider search can still find lower ones. A sputtered or ALD film isn't made so, and its structure may differ.", "known_errors": "At 34 sites r²SCAN's search was repeated with twice the effort and another seed. Of their 60 forms, 49 kept their energy within 0.05 eV. Seven came out lower, by up to 0.4 eV (about 30% of r²SCAN's gap), and four higher, by up to 0.75. Forms in five compositions were relaxed again in cells eight times as large, in r²SCAN at the lower cutoff and with no new search. Some bare vacancies then gave their electrons to the band, and fell by 0.4 to 1.5 eV (30% of r²SCAN's gap or more), so the small cell can hold forms that a film wouldn't. They were all three neutral ones whose filled level lay within 0.3 eV of the conduction edge, three of 13 from there to 0.7, and seven of nine at +1 within 0.6, but none of 13 deeper forms. With electrons kept at the defect, 39 levels moved by 0.05 eV (root mean square; 4% of that gap), and 81 formation energies by 0.06, but 20 others, in which more than five atoms move over 0.5 Å, by 0.18 (15%). At the same structures, 16 r²SCAN levels differed in VASP by 0.04 eV, and 40 formation energies by 0.07 (root mean squares; 3 and 5% of the gap). From each method's conduction edge, 29 levels lay on average 0.57 eV higher in r²SCAN than in the RPA with G₀W₀'s edge, and 0.40 higher in HSE06 (19 and 14% of G₀W₀'s gap). DD-PBE0's and HISS's differed from the RPA's by 2 and 5% of it (root mean squares), though their gaps are 17% wider.", "lab_check": "We found no measured thermodynamic level or formation energy of this defect in an amorphous film, so those and their trends with composition are unchecked. HSE06's gap of amorphous InGaZnO₄ is 21% under measured ones, and DD-PBE0's and HISS's are 8 to 9% over.", "cell": {"atoms": "In24 Ga24 Zn24 O96", "side_Å": 12.93, "film's_density_g/cm³": 5.84}, "site": "cell 1, site 81 (InGa2), an O that was chosen at random, apart from its cell's others", "that_O_in_the_perfect_film": {"its_metals_(and_how_many_O_each_has)": "Ga at 1.89 Å (5 O), Ga at 1.89 Å (5 O), In at 2.20 Å (6 O)", "Bader_charge_e": -1.3, "electron's_potential_energy_over_the_mean_at_O_eV": 0.07, "atoms_within_3.5_Å_xyz": "O 0.00 0.00 0.00; Ga -1.25 -0.44 1.35; Ga -0.58 1.68 -0.65; In 2.17 -0.33 -0.07; O -1.53 1.61 1.31; O 0.44 1.55 -2.27; Zn -0.08 -2.64 -0.90; O -1.27 -2.41 0.72; O 1.53 -2.40 0.27; O -0.22 -1.11 2.83; O -0.78 -1.71 -2.45; Zn -0.40 0.19 -3.17; O 2.51 0.26 2.05; O 0.32 3.24 -0.25; Zn 0.47 -2.71 1.95; O 2.94 1.66 -0.31; O -3.29 -0.57 -0.76; O -2.26 2.22 -1.35"}, "cell's_gap_eV": {"r²SCAN": 1.29, "HSE06": 2.4, "DD-PBE0": 3.35, "HISS": 3.29, "HSE06, relaxed": 2.44}, "calculated_static_permittivity_in_the_correction": 13.1, "charges": [{"charge": "+2", "starting_structures": "31, of which 1 went to another place or bonding", "hydrogen_is": "one H on metal and a hydroxyl", "hydrogen": [{"nearest_O_Å": 2.418, "its_metals": "Ga at 1.69 Å (4 O), In at 2.21 Å (5 O)", "other_H_Å": 2.88, "Bader_charge_e": -0.47}, {"nearest_O_Å": 0.971, "next_O_Å": 1.96, "between_those_O_Å": 2.84, "nearest_O's_metals": "Ga at 2.02 Å (5 O), Ga at 2.08 Å (4 O), Zn at 2.10 Å (5 O)", "other_H_Å": 2.88, "Bader_charge_e": 0.57}], "from_the_chosen_site_Å": 1.44, "film's_change": {"furthest_move": "Zn by 0.91 Å", "move_over_0.5_Å": "2 Zn and 2 O", "bonds_broken": "2 In–O and 2 Zn–O", "bonds_made": "1 Ga–O and 3 Zn–O"}, "atoms_within_3.5_Å_xyz": "O -0.37 -1.22 0.35; H 1.06 0.93 0.27; H -1.06 -0.93 -0.27; Ga -0.22 0.62 1.32; Zn 1.07 -1.62 -1.12; O -2.27 0.47 -0.90; O 0.15 -0.64 -2.54; O -2.04 0.35 1.78; O 2.47 -1.26 0.18; O -0.55 2.55 1.05; O 0.76 -0.11 2.76; Ga 0.23 2.97 -0.64; Ga -0.99 -2.67 1.61; O 1.44 2.29 -1.86; Ga -3.21 -0.56 0.57; In 3.22 0.74 -0.20; Zn 1.91 -1.70 2.30; Zn 0.55 1.28 -3.15; In -1.91 -0.36 -2.88", "H's_wavenumbers_cm⁻¹": [3610, 1392, 953, 930, 798, 659], "formation_energy_eV": {"r²SCAN": 2.95, "HSE06": 3.26, "DD-PBE0": 4.11, "HISS": 4.4, "HSE06, relaxed": 3.3}, "of_which_the_images'_correction_in_r²SCAN_eV": 0.33, "to_add_for_a_free_energy_eV": {"for its H, against 0.05 bar of H₂": {"100 °C": 0.75}, "note": "Those two gases can't be in equilibrium together. In H₂, water sets a far lower potential for O, which wasn't calculated."}}, {"charge": "+1", "starting_structures": "2, of which 1 gave electrons to the conduction band", "hydrogen_is": "one H on metal and a hydroxyl", "hydrogen": [{"nearest_O_Å": 2.453, "its_metals": "Ga at 1.56 Å (3 O)", "other_H_Å": 2.901, "Bader_charge_e": -0.43}, {"nearest_O_Å": 0.974, "next_O_Å": 2.12, "between_those_O_Å": 2.82, "nearest_O's_metals": "Zn at 2.06 Å (4 O), Zn at 2.08 Å (5 O), In at 2.23 Å (7 O)", "other_H_Å": 2.901, "Bader_charge_e": 0.51}], "trapped_electrons": {"of_the_highest_filled_level": "In with 5 O has 21% (and gains 0.44 e)"}, "from_the_chosen_site_Å": 1.35, "film's_change": {"furthest_move": "Zn by 0.96 Å", "move_over_0.5_Å": "2 Zn and 3 O", "bonds_broken": "1 In–O, 1 Ga–O and 3 Zn–O", "bonds_made": "1 In–O, 1 Ga–O and 2 Zn–O"}, "trapped_electrons'_Kohn–Sham_level_eV": {"r²SCAN": -0.05, "HSE06": -0.43, "DD-PBE0": -1.22, "HISS": -0.83, "HSE06, relaxed": -0.76}, "formation_energy_eV": {"r²SCAN": 4.06, "HSE06": 4.16, "DD-PBE0": 4.64, "HISS": 5.04, "HSE06, relaxed": 4.16}, "of_which_the_images'_correction_in_r²SCAN_eV": 0.1}, {"charge": "0", "starting_structures": "39", "hydrogen_is": "two H on metals", "hydrogen": [{"nearest_O_Å": 2.445, "its_metals": "Ga at 1.59 Å (3 O), Ga at 1.82 Å (4 O)", "other_H_Å": 2.21}, {"nearest_O_Å": 2.495, "its_metals": "In at 1.72 Å (4 O), Zn at 1.84 Å (5 O)", "other_H_Å": 2.21, "Bader_charge_e": -0.37}], "from_the_chosen_site_Å": 0.58, "film's_change": {"furthest_move": "O by 1.11 Å", "move_over_0.5_Å": "4 O and 3 Zn", "bonds_broken": "2 In–O, 1 Ga–O and 3 Zn–O", "bonds_made": "2 Ga–O and 4 Zn–O"}, "atoms_within_3.5_Å_xyz": "H -0.84 0.65 0.29; H 0.84 -0.65 -0.29; Ga -1.44 -0.29 1.42; In 2.26 0.30 -0.11; Zn -0.06 -2.22 -0.65; O 0.30 1.82 -1.61; Ga -0.85 2.40 -0.22; O -1.63 -1.95 0.62; O -0.84 -1.26 -2.21; O -0.31 -0.68 2.86; Zn -0.52 0.69 -2.84; O 1.26 -2.88 0.77; O 2.44 0.80 2.06; O -1.56 2.54 1.66", "H's_wavenumbers_cm⁻¹": [1858, 1821, 994, 689, 575, 472], "formation_energy_eV": {"r²SCAN": 4.25, "HSE06": 4.07, "DD-PBE0": 4.09, "HISS": 4.28, "HSE06, relaxed": 4.06}, "a_lower_form_one_hop_away": {"hop": "from two H on metals to one H on metal and a hydroxyl", "barrier_in_r²SCAN_eV": 0.53, "formation_energy_eV": {"r²SCAN": 4.17, "HSE06": 4.03, "DD-PBE0": 4.14, "HISS": 4.62, "HSE06, relaxed": 3.97}}, "to_add_for_a_free_energy_eV": {"note": "Those two gases can't be in equilibrium together. In H₂, water sets a far lower potential for O, which wasn't calculated."}}], "level_(+2/0)_from_the_conduction_edge_eV": {"r²SCAN": 0.65, "HSE06": 0.41, "DD-PBE0": -0.01, "HISS": -0.06, "HSE06, relaxed": 0.38}, "that_level_with_the_lower_forms_one_hop_away_eV": {"r²SCAN": 0.61, "HSE06": 0.39, "DD-PBE0": 0.01, "HISS": 0.11, "HSE06, relaxed": 0.33}, "stable_charge_at_the_conduction_edge,_before_any_hop": {"r²SCAN": "+2", "HSE06": "+2", "DD-PBE0": "0", "HISS": "0", "HSE06, relaxed": "+2"}, "those_methods_agree_on_it": false, "formation_energy_of_this_site's_vacancy_with_no_H,_before_any_settling_elsewhere,_by_charge_eV": {"+2": {"DD-PBE0": 3.91, "HISS": 4.19, "HSE06, relaxed": 3.15}, "0": {"r²SCAN": 4.02, "HSE06": 3.85, "DD-PBE0": 3.91, "HISS": 4.28, "HSE06, relaxed": 3.85}}, "energy_of_filling_it_from_H₂,_for_each_H,_with_electrons_at_the_conduction_edge_eV": {"from charge 0 to 0": {"r²SCAN": 0.12, "HSE06": 0.11, "DD-PBE0": 0.09, "HISS": 0.0, "HSE06, relaxed": 0.11}, "from charge +2 to 0": {"DD-PBE0": 0.09, "HISS": 0.04}}, "notes": ["At charge +2, the film doesn't go back once the defect is undone, but in r²SCAN stays 0.07 eV over where it began.", "At charge +1, in r²SCAN and HSE06, the highest filled level lies over the conduction edge or within 0.6 eV of it, so in a larger cell the band may take its electrons.", "In DD-PBE0 and HISS, the other charge is the stable one after that hop."], "note_on_the_runs": "A run of rough relaxations has up to four, with the time of all and the steps of the longest.", "run_times": ["rough r²SCAN relaxations of a search, in our DFT code, 11 runs (168 to 169 atoms): 51 to 667 s each on 4 vCPUs (AMD EPYC).", "relaxations with a learned potential, and not DFT, 2 runs (169 atoms): 8 s each on one shared H100.", "rough r²SCAN relaxations of a search, in our DFT code, 25 runs (168 to 169 atoms): 52 to 696 s each on 8 vCPUs (AMD EPYC).", "r²SCAN relaxation and single point, in our DFT code, 6 runs (168 to 169 atoms): 214 to 407 s each on 8 vCPUs (AMD EPYC).", "single points in HSE06, DD-PBE0, HISS, with the search for lower states, in our DFT code, 4 runs (168 to 169 atoms): 44 to 78 s each on one H200.", "HSE06 relaxation and single point, in our DFT code, 4 runs (168 to 169 atoms): 20 to 40 s each on one H200.", "r²SCAN force constants by finite differences, in our DFT code, 3 runs (168 to 169 atoms): 178 to 579 s each on 8 vCPUs (AMD EPYC).", "the molecule O₂ in each method, in our DFT code (2 atoms): 231 s on 8 vCPUs (AMD EPYC).", "the molecule H₂ in each method, in our DFT code (2 atoms): 114 s on 8 vCPUs (AMD EPYC).", "single points in r²SCAN, HSE06, DD-PBE0, HISS, with the search for lower states, in our DFT code (168 atoms): 117 s on one H200.", "single points in HSE06, with the search for lower states, in our DFT code (168 atoms): 53 s on one H200."]}